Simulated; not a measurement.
{"formula": "BaPtBi2", "space_group": "Cmcm", "property": "Bader charges", "method": {"name": "r²SCAN+rVV10, with Bader's analysis of the density", "program": "our DFT code", "known_error": "In our tests on over 100 crystals, our DFT code's and VASP's mean charges of an element differed by 0.01 e in the median, and by about 0.3 e at most, in perchlorates, where our DFT code's match a calculation with all the electrons."}, "notes": ["Sites are numbered by element in the order of the structure's list, and are given only where an element's atoms differ by 0.05 e or more.", "A Bader charge is not an oxidation state: in a salt it's usually smaller, and in an alloy it also counts how the atoms share the space.", "Our own script averages the atoms' charges, and gives any maximum of the density on a bond between two like atoms of a non-metal or metalloid to those atoms.", "Electrons between the atoms, as in an electride, count as an atom's unless the density has a maximum there.", "The values leave out spin–orbit coupling."], "structure": {"cell": {"a": 4.996, "b": 19.013, "c": 5.145}, "sites": [["Ba", "4c", 0, 0.1073, 0.25], ["Pt", "4c", 0, 0.3115, 0.25], ["Bi", "4c", 0, 0.455, 0.25], ["Bi", "4c", 0, 0.7477, 0.25]], "relaxed_in": "r²SCAN+rVV10", "starting_structure": "a calculated one from the Alexandria database"}, "values": {"mean_charges_e": {"Ba": 1.3, "Pt": -1.03, "Bi": -0.13}, "charges_of_unlike_sites_e": {"Bi1": -0.52, "Bi2": 0.26}, "mean_basin_volumes_Å3": {"Ba": 29.0, "Pt": 27.1, "Bi": 33.0}}, "ground_state": {"method": "r²SCAN+rVV10", "program": "our DFT code", "energy_above_hull_meV_per_atom": 0, "magnetic_order": "none"}, "run_times": {"this_property": ["Our DFT code, r²SCAN+rVV10 single point with Bader charges (8 atoms, 384 k-points): 11 s on 16 vCPUs (AMD EPYC)."]}}